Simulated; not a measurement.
{"formula": "LiIrCdH6", "space_group": "F-43m", "property": "Bader charges", "method": {"name": "r²SCAN, with Bader's analysis of the density", "program": "our DFT code", "known_error": "In our tests on over 100 crystals, our DFT code's and VASP's mean charges of an element differed by 0.01 e in the median, and by about 0.3 e at most, in perchlorates, where our DFT code's match a calculation with all the electrons."}, "notes": ["A Bader charge is not an oxidation state: in a salt it's usually smaller, and in an alloy it also counts how the atoms share the space.", "Our own script averages the atoms' charges, and gives any maximum of the density on a bond between two like atoms of a non-metal or metalloid to those atoms.", "The values leave out spin–orbit coupling.", "The remaining notes are on the crystal's structure and ground state.", "The gap in r²SCAN is typically 20 to 30% too narrow, by our tests."], "structure": {"cell": {"a": 6.787}, "sites": [["Li", "4a", 0, 0, 0], ["Ir", "4c", 0.25, 0.25, 0.25], ["Cd", "4b", 0.5, 0.5, 0.5], ["H", "24g", 0.0061, 0.25, 0.25]], "relaxed_in": "r²SCAN", "starting_structure": "a calculated one, made by putting other elements into a structure from the Materials Project or the Crystallography Open Database and relaxing it with the learned potential PET-OMat"}, "values": {"mean_charges_e": {"Li": 0.91, "Ir": -0.11, "Cd": 1.02, "H": -0.3}, "mean_basin_volumes_Å3": {"Li": 3.8, "Ir": 18.9, "Cd": 15.6, "H": 6.7}}, "ground_state": {"method": "r²SCAN", "program": "our DFT code", "energy_above_hull_meV_per_atom": 0, "magnetic_order": "none"}, "run_times": {"this_property": ["Our DFT code, r²SCAN single point with Bader charges (9 atoms, 8×8×8 k-mesh): 12 s on 4 vCPUs (Intel Xeon)."]}}